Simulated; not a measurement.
{"formula": "CuWO4", "space_group": "P-1", "property": "surface energy and band edges", "of": {"face": "(1 0 0)", "termination": "O, with O at 0.36 Å, CuW at 0.82 Å, O at 1.20 Å, O at 1.60 Å and O at 2.47 Å beneath it as cut"}, "method": {"name": "r²SCAN on a slab, with HSE06 for the band edges that are marked so", "program": "dft", "known_error": "Magnets with a gap are untested, and on ten faces of other crystals ionisation energies were on average 0.8 eV too low in r²SCAN and 0.4 eV off in HSE06, and up to 1.7 and 1.1 too low."}, "notes": ["The slab was started in the crystal's magnetic order, and no other was tried at the face.", "The moments are sizes, for each element's outermost atoms, however deep those lie. Each is within a sphere whose radius is about 0.4 of its atom's shortest bond, so a change in that bond at the face changes the value by that alone.", "The cut breaks 7.0 W–O (2.07 Å) bonds per nm², besides 7.0 Cu–O (2.79 Å) contacts, for the two new faces together.", "The slab's atoms weren't shaken in DFT, so any distortion that orders the orbitals at the face may have been missed. In our tests with a U on six faces whose ions have a choice of orbitals, shaking lowered two surface energies, by 12 and 23%.", "The slab is bare and stoichiometric. A learned potential (PET-OMat) chose its cut and starting positions, from which r²SCAN relaxed it, with its middle held. A reconstruction may have been missed.", "The values leave out spin–orbit coupling.", "The remaining notes are on the crystal's structure and ground state.", "A crystal with this formula and space group has been made, but this one began from another, predicted structure, and needn't have the same arrangement of atoms.", "r²SCAN can choose the wrong magnetic order, or give one to a crystal that really has none."], "caution": "The crystal's structure or ground state is in some doubt; see the notes after the results.", "structure": {"cell": {"a": 5.166, "b": 5.401, "c": 5.785, "alpha": 113.82, "beta": 91.98, "gamma": 97.29}, "sites": [["Cu", "2i", 0.2365, 0.0452, 0.1507], ["W", "2i", 0.2403, 0.4574, 0.8057], ["O", "2i", 0.086, 0.7248, 0.2054], ["O", "2i", 0.1637, 0.774, 0.7983], ["O", "2i", 0.3282, 0.2667, 0.5035], ["O", "2i", 0.3986, 0.3105, 0.0307]], "relaxed_in": "r²SCAN", "starting_structure": "a calculated one from the Open Quantum Materials Database", "slab": {"atoms": 96, "thickness_A": 20.4, "surface_cell": {"a": 5.78, "b": 9.98, "gamma": 98.2}}}, "values": {"surface_energy_J_per_m2": 0.37, "ionisation_energy_eV": 7.29, "electron_affinity_eV": 5.81, "ionisation_energy_hse06_eV": 8.45, "electron_affinity_hse06_eV": 4.76, "gap_at_face_eV": 1.48, "tensile_surface_stress_averaged_over_directions_N_per_m": 0.4, "outer_atoms_move_out_from_slab_middle_A": {"O": 0.07}, "moment_within_spheres_of_topmost_atoms_μB": {"Cu": 0.68}, "their_moment_within_spheres_in_the_crystal_μB": {"Cu": 0.66}}, "ground_state": {"method": "r²SCAN", "program": "dft", "energy_above_hull_meV_per_atom": 46, "magnetic_order": "antiferromagnetic"}, "notes_on_the_results": {"notes": ["The remaining notes are on the crystal's structure and ground state.", "Another structure of this formula, a measured one (COD 2101692) in space group P-1 too but with its atoms arranged differently, lies 41 meV per atom below the crystal.", "Without a U, the gap in r²SCAN of a compound with moments on an open d shell can be several times too narrow."]}, "run_times": {"this_property": ["The learned potential PET-OMat, first guess at the structure, which DFT may not use (24 atoms): 8 s on 4 vCPUs (AMD EPYC).", "The learned potential PET-OMat, screening and relaxations of candidate slabs, 4 runs: from 2.3 min (at most 96 atoms, 1 face) to 14 min (at most 96 atoms, 13 faces) on 16 vCPUs (AMD EPYC), summing to 27 min.", "r²SCAN relaxation in a fixed cell, 6 runs (spin-polarised, cell with vacuum): from 79 s (96 atoms, 6 k-points, 4 steps) to 2.7 min (120 atoms, 10 k-points, 4 steps) on 16 vCPUs (AMD EPYC), summing to 11 min.", "r²SCAN single point, 13 runs (spin-polarised): from 11 s (24 atoms, 60 k-points) to 3.7 min (120 atoms, 18 k-points, cell with vacuum) on 16 vCPUs (AMD EPYC), summing to 15 min.", "r²SCAN single point with band energies, 4 runs (spin-polarised): from 9 s (24 atoms, 32 k-points, bands at 1 k-point) to 5.5 min (120 atoms, 18 k-points, bands at 22 k-points, cell with vacuum) on 16 vCPUs (AMD EPYC), summing to 13 min.", "HSE06 single point with band energies (24 atoms, 32 k-points, bands at 4 k-points, spin-polarised): 53 s on 16 vCPUs (AMD EPYC).", "HSE06 single point, 3 runs (72 atoms, spin-polarised, cell with vacuum): from 5.9 min (6 k-points) to 12 min (8 k-points) on 16 vCPUs (AMD EPYC), summing to 29 min.", "Together these used 26 vCPU-hours.", "These runs were for 3 cuts of its faces together."]}}